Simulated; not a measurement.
{"formula": "ZnCoO3", "space_group": "C2/c", "property": "magnetic ordering temperature, exchange couplings and magnons", "method": {"name": "r²SCAN+U (U = 2.3 eV on Co) fit to collinear orders' energies, with a classical Monte Carlo", "program": "The DFT code and UppASD 6.0.2", "known_error": "On oxides and fluorides with a U it was mostly too low, and came within a quarter of the measured ordering temperature for 7 of 9 in our first test but only 1 of 11 in a second, where it gave 0.1 to 2 times the measured one, and it was far too high for a ferromagnetic iodide."}, "notes": ["These values belong to the calculated collinear order, which may well not be the real one, and another order would have others.", "The couplings are from the energies of collinear orders, with the relaxed crystal held. 24 runs were made, in cells of up to 40 atoms. The k-meshes have 45 to 90 points.", "The model leaves out anisotropy, which can hold a collinear order against a small gain.", "The Curie–Weiss temperature is much rougher than an ordering temperature, and can have the wrong sign where couplings compete.", "A coupling's neighbours are the number of such pairs that an atom of its first site has, on average.", "With the same couplings, quantum spins S would have mean-field and Curie–Weiss temperatures (S + 1)/S times as large as these classical ones.", "With a U the couplings and magnons may still be too strong. Classical spins order too low, which can hide that in the temperature.", "An element's sites are numbered as they come in the structure.", "The remaining notes are on the crystal's structure and ground state.", "In our tests on oxides, the gap in r²SCAN with a U missed measured ones by 0.5 eV on average, and was about as often too wide as too narrow.", "r²SCAN+U can choose the wrong magnetic order, or give one to a crystal that really has none."], "caution": "Some of these results are doubtful; see the notes after them.", "values": {"neel_temperature_K": null, "mean_field_temperature_K": null, "curie_weiss_temperature_K": -45, "model_keeps_the_order": false, "magnon_bandwidth_meV": null, "mean_spins_with_what_they_induce_μB": {"Co1": 1.0, "Co2": 1.0}, "chief_couplings": [{"pair": "Co1–Co2", "distance_Å": 2.88, "neighbours": 2, "spins": "parallel", "J_meV": -0.76}, {"pair": "Co1–Co2", "distance_Å": 2.91, "neighbours": 1, "spins": "opposed", "J_meV": -3.64}, {"pair": "Co1–Co2", "distance_Å": 5.57, "neighbours": 1, "spins": "opposed", "J_meV": -3.29}, {"pair": "Co1–Co2", "distance_Å": 5.8, "neighbours": 2, "spins": "parallel", "J_meV": -0.15}, {"pair": "Co1–Co2", "distance_Å": 6.3, "neighbours": 2, "spins": "parallel", "J_meV": -0.05}, {"pair": "Co1–Co1", "distance_Å": 2.94, "neighbours": 2, "spins": "opposed", "J_meV": -1.25}, {"pair": "Co1–Co1", "distance_Å": 5.04, "neighbours": 2, "spins": "parallel", "J_meV": 0.31}, {"pair": "Co1–Co1", "distance_Å": 5.75, "neighbours": 2, "spins": "opposed", "J_meV": -0.32}, {"pair": "Co2–Co2", "distance_Å": 4.87, "neighbours": 2, "spins": "opposed", "J_meV": -1.28}, {"pair": "Co2–Co2", "distance_Å": 5.04, "neighbours": 2, "spins": "parallel", "J_meV": -0.25}, {"pair": "Co2–Co2", "distance_Å": 5.06, "neighbours": 2, "spins": "opposed", "J_meV": -0.38}, {"pair": "Co2–Co2", "distance_Å": 5.63, "neighbours": 2, "spins": "opposed", "J_meV": 0.47}]}, "structure": {"cell": {"a": 9.436, "b": 8.481, "c": 5.037, "beta": 97.37}, "sites": [["Zn", "8f", 0.1846, 0.0947, 0.3048], ["Co", "4e", 0, 0.411, 0.25], ["Co", "4e", 0, 0.7542, 0.25], ["O", "8f", 0.1018, 0.418, 0.6086], ["O", "8f", 0.1023, 0.2671, 0.0946], ["O", "8f", 0.1272, 0.1075, 0.6535]], "relaxed_in": "r²SCAN+U (U = 2.3 eV on Co)", "starting_structure": "a calculated one from the Materials Project"}, "ground_state": {"method": "r²SCAN+U", "program": "dft", "energy_above_hull_meV_per_atom": 164, "magnetic_order": "antiferromagnetic"}, "notes_on_the_results": {"notes": ["They are fitted to E = −Σ J e·e over pairs of unit vectors, so a positive J favours parallel spins. There are 16 couplings, out to 6.3 Å, which take in those of longer bonds. Of the couplings, 4 are too small to tell from none, and taken as none. The fit misses the energies by 0.07 meV per spin, where those energies span 9.7 meV per spin.", "All of one atom's couplings add up to: Co1 +8.77, Co2 +6.88 meV. In such a sum each counts as positive where it favours this order. In the model, parallel spins lie 9.7 meV per spin above this order, with the structure held.", "Cooled in UppASD, the model ends in a spiral or canted state, 0.26 meV per spin below this order. That gain is 6.1% of the cooled state's energy. In that state the Co1–Co2 pairs at 2.88 Å that are parallel in this order have a mean cosine of +0.77, and the Co2–Co2 pairs at 5.63 Å that are opposed in this order have a mean cosine of +0.80.", "In a classical Monte Carlo (UppASD) the cooled state orders at 13 K, against 32 K in mean field. Since that state isn't the collinear order that was calculated, neither of its temperatures is given as a value.", "The remaining notes are on the crystal's structure and ground state.", "Another structure of this formula, one from the Materials Project in space group P-1, lies 22 meV per atom below the crystal."]}, "run_times": {"this_property": ["r²SCAN+U single point, 24 runs (spin-polarised): from 12 s (20 atoms, 90 k-points) to 46 s (40 atoms, 48 k-points) on 16 vCPUs (AMD EPYC), summing to 12 min.", "UppASD, classical Heisenberg Monte Carlo temperature scan with the model's ground state (4 spins and 30 couplings per cell, supercells of some thousands of spins): 25 s on 16 vCPUs (AMD EPYC).", "Together these used 3.2 vCPU-hours."]}}